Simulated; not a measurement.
{"formula": "La2Ag2In3", "space_group": "Cmcm", "property": "plasma frequency and Fermi velocity", "method": {"name": "r²SCAN", "program": "The DFT code and BoltzTraP2 26.3.1", "known_error": "In our tests on 28 metals, its plasma frequencies missed the measured ones by 13% in the median and were mostly too high, most of all in the magnets Fe and FeSn, at 1.7 and 2.6 times the measured."}, "notes": ["BoltzTraP2 interpolated the bands from 1791 irreducible k-points. The sums over the Fermi surface are at 300 K, without spin–orbit coupling. The plasma frequency is Drude's, unscreened. All electrons are taken to have one mean free path λ, which isn't calculated. Correlations that make electrons heavier are left out."], "values": {"plasma_frequency_eV": 2.61, "rms_fermi_velocity_1e5_m_per_s": 2.85, "resistivity_times_mean_free_path_1e-16_ohm_m2": 23.0, "lowest_plasma_frequency_eV": 2.24, "highest_plasma_frequency_eV": 3.03, "resistivity_times_mean_free_path_along_best_axis_1e-16_ohm_m2": 18.5, "resistivity_times_mean_free_path_along_worst_axis_1e-16_ohm_m2": 28.0}, "structure": {"cell": {"a": 4.694, "b": 20.502, "c": 7.742}, "sites": [["La", "4c", 0, 0.0544, 0.25], ["La", "4c", 0, 0.8395, 0.25], ["Ag", "8f", 0, 0.3097, 0.5591], ["In", "4c", 0, 0.2235, 0.25], ["In", "8f", 0, 0.4374, 0.0685]], "relaxed_in": "r²SCAN", "starting_structure": "a calculated one from the Alexandria database"}, "ground_state": {"method": "r²SCAN", "program": "dft", "energy_above_hull_meV_per_atom": 68, "magnetic_order": "none"}, "notes_on_the_results": {"notes": ["The plasma frequency is 3.03 eV along a, 2.51 along c and 2.24 along b, with a root mean square of 2.61. On their own k-mesh, these sums have 0.86 states per eV and atom at the Fermi level.", "The resistivity times λ is 18.5 × 10⁻¹⁶ Ω m² along a, 24.5 along c and 28.0 along b, with a harmonic mean of 23.0."]}, "run_times": {"this_property": ["r²SCAN single point with band energies, 10 runs (14 atoms, 120 k-points): from 38 s (bands at 136 k-points) to 1.7 min (bands at 896 k-points) on 16 vCPUs (Intel Xeon), summing to 12 min.", "BoltzTraP2, band interpolation and Boltzmann transport, 5 runs (14 atoms): from 2 s (9 bands, 42 irreducible k-points) to 15 s (10 bands, 1,791 irreducible k-points) on 4 vCPUs (AMD EPYC), summing to 26 s.", "Together these used 3.2 vCPU-hours."]}}